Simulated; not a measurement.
{"formula": "AgIn2Ga2", "space_group": "P4/mbm", "property": "orbital make-up of the electronic states", "method": {"name": "r²SCAN, with Löwdin's projections of the states", "program": "our DFT code", "known_error": "In our tests on 61 crystals, our DFT code and VASP agreed within 0.05 eV on a centre and 1 point on a share nine times in ten, but another choice of orbitals often changes a share by 10 to 60% of itself, and typically moves a centre by 0.1 eV, or by 0.3 for an early metal's d and 0.7 for a metal's p."}, "notes": ["Our DFT code projects the states on free atoms' orbitals, made orthogonal by Löwdin's method, and our own script averages over energy, so counts and shares are approximate.", "A shell's centre is the mean energy of the middle 80% of its filled states, over all its element's atoms, and its marks are the means around their 10% and 90% points. Its count includes its share of the bonds, so a formally empty shell has one too.", "Energies are from the Fermi level, and states are counted down to −12 eV, or −17 for In 5s, In 5p, Ga 4s and Ga 4p. A shell may have gaps between its marks, so its centre is a mean and needn't be a level. Weight in a distant band can pull a mark far out, and the centre too.", "Densities of states are of both spins, and are converged to about 5%, except beside narrow peaks and in dips. Those at the Fermi level are averaged over about 0.1 eV, so beside a steep edge they take in its tail.", "The rest of the states lies in shells that aren't named, such as most elements' outer s, or in no orbital, as between the atoms. Most metals' empty p shells aren't projected on, so their neighbours' counts and shares take in part of that weight.", "These states are calculated without spin–orbit coupling, which would split In 5p."], "values": {"filled_shells": {"Ag 4d": {"electrons_per_atom": 9.7, "centre_eV": -5.14, "lower_mark_eV": -6.0, "upper_mark_eV": -4.1}, "In 5s": {"electrons_per_atom": 1.3, "centre_eV": -4.5, "lower_mark_eV": -8.8, "upper_mark_eV": -0.9}, "In 5p": {"electrons_per_atom": 1.7, "centre_eV": -4.0, "lower_mark_eV": -8.7, "upper_mark_eV": -0.6}, "Ga 4s": {"electrons_per_atom": 1.2, "centre_eV": -5.94, "lower_mark_eV": -9.5, "upper_mark_eV": -1.3}, "Ga 4p": {"electrons_per_atom": 2.1, "centre_eV": -3.64, "lower_mark_eV": -7.9, "upper_mark_eV": -0.6}}, "states_at_the_fermi_level_per_eV_per_atom": 0.39, "mean_states_per_eV_per_atom_in_ranges_from_the_fermi_level": {"−1.5 to 0 eV": 0.36, "−0.3 to 0 eV": 0.39, "0 to 0.3 eV": 0.36, "0 to 1.5 eV": 0.38}, "shares_at_the_fermi_level_percent": {"Ga 4p": 37, "In 5p": 29, "In 5s": 13, "Ga 4s": 10, "Ag 4d": 3, "the rest": 6}, "states_at_the_fermi_level_per_eV_per_atom_of_its_element": {"Ag 4d": 0.061, "In 5s": 0.13, "In 5p": 0.29, "Ga 4s": 0.1, "Ga 4p": 0.37}}, "structure": {"cell": {"a": 6.947, "c": 4.428}, "sites": [["Ag", "2a", 0, 0, 0], ["In", "4h", 0.1768, 0.6768, 0.5], ["Ga", "4g", 0.3666, 0.8666, 0]], "relaxed_in": "r²SCAN", "starting_structure": "a calculated one from the Alexandria database"}, "ground_state": {"method": "r²SCAN", "program": "our DFT code", "energy_above_hull_meV_per_atom": 123, "magnetic_order": "none"}, "notes_on_the_results": {"notes": ["Within 1.5 eV of the Fermi level the density of states, per eV and atom and averaged over about 0.1 eV, is highest (0.44) at +1.00 eV. Within 1.5 eV of the Fermi level it is lowest (0.32) at +0.55 eV."]}, "run_times": {"this_property": ["Our DFT code, r²SCAN single point with density of states (10 atoms, 200 k-points, 1,500-point k-mesh for the density of states): 36 s on 16 vCPUs (Intel Xeon)."]}}